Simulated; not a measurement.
{"material": "amorphous Hf₆₂Si₃₈ oxynitride with 27% N", "family": "amorphous high-κ oxides", "design": {"base": "Hf", "second": "Si", "second_percent": 38, "third": null, "third_percent": 0, "fourth": null, "fourth_percent": 0, "nitrogen": 27}, "nominal_atomic_percent": {"Hf": 22.45, "N": 17.22, "O": 46.57, "Si": 13.76}, "method": "The learned potential PET-MAD-S 1.6 cooled 6 melts of about 101 atoms (starting temperature 4200 to 4500 K) at 92 to 98 K/ps, with its pressure corrected to DFT's, to 45% of their starting temperature, and then to 300 K in a few ps. r²SCAN+rVV10 then relaxed each glass's atoms and volume at 0 K. Springs kept the hot anions from pairing. So fast a quench leaves more disorder than a real glass has, and the composition may really crystallise or unmix. VASP then calculated the cells in r²SCAN+rVV10 at one k-point, without spin. A cell counts as relaxed if no force is over 0.15 eV/Å. A learned potential proposes how the ions follow a strain or a field, and directions in which it slides are pinned. That can leave one cell's modulus a fifth too high. The moduli are Voigt's averages, an upper bound. Neighbours are counted within 1.32 times the cation's usual distance to its three nearest anions, and their means are over the cations. The mean bond length averages each kind of bond's median. The formation energy is from the elements' crystals and molecules, whose runs had their own cutoff and k-meshes, with no correction. The electrons' responses are plain r²SCAN's. The spectrum is of independent electrons on a finer mesh, with the empty bands raised by HSE06's shift. Tauc's line is fitted where α is 30,000 to 200,000 per cm, and no gap is given where it ends well below the cells' lowest transitions. The index is at 633 nm, from ε∞ in a finite field, with that spectrum's dispersion.", "check_against_measurements": {"summary": "Against measurements on dense films and bulk glasses of oxides and oxynitrides, this method's mean error, and its root-mean-square error in a change, were: density 1% low and 5% (45 cases); Young's modulus 18% low and 21% (29 cases); index 1% high and 3% (34 cases); dielectric constant κ 3% low and 37% (76 cases); Tauc gap 13% low and 23% (31 cases, and 1 with no value). Over amorphous materials of all sorts, they were 1% high and 2% for 50 bond lengths, and 1% high and 13% for 53 coordination numbers. No formation energy or thermal conductivity was compared.", "properties": {"density": {"bar": "met", "least_change_taken_as_resolved": "12%"}, "Young's modulus": {"bar": "missed, with an error in a change of 21% (23% among films), against a bar of 11% and 64% for predicting no change", "least_change_taken_as_resolved": "26%"}, "refractive index": {"bar": "missed, with an error in a change of 4.1% among films, against a bar of 3.5% and 19% for predicting no change", "least_change_taken_as_resolved": "7%"}, "dielectric constant κ": {"bar": "missed, with an error in a change of 37% (45% among films), against a bar of 15% and 90% for predicting no change", "least_change_taken_as_resolved": "57%"}, "Tauc gap": {"bar": "missed, with an error in a change of 23%, against a bar of 9% and 39% for predicting no change", "least_change_taken_as_resolved": "26%"}, "mean bond length": {"bar": "missed, with an error in a change of 2.7% among films, against a bar of 2% and 22% for predicting no change", "least_change_taken_as_resolved": "4%"}, "mean coordination number": {"bar": "missed, with an error in a change of 13% (15% among films), against a bar of 10% and 69% for predicting no change", "least_change_taken_as_resolved": "17%"}}}, "density_g_per_cm3": {"mean": 7.132, "standard_error": 0.099, "cells": 6}, "youngs_modulus_gpa": {"mean": 136.95, "standard_error": 10.627, "cells": 5}, "refractive_index": {"mean": 2.059, "standard_error": 0.022, "cells": 4}, "static_dielectric_constant": {"mean": 15.074, "standard_error": 0.985, "cells": 4}, "tauc_gap_ev": {"mean": 4.19, "standard_error": 0.196, "cells": 4}, "mean_coordination": {"mean": 5.265, "standard_error": 0.047, "cells": 6}, "mean_bond_length_angstrom": {"mean": 1.989, "standard_error": 0.006, "cells": 6}, "formation_energy_ev_per_atom": {"mean": -2.849, "standard_error": 0.014, "cells": 6}, "reuss_lower_bound_on_youngs_modulus_gpa": 124.144, "neighbours": {"Hf": {"N": {"number": 1.706, "median_distance_angstrom": 2.141}, "O": {"number": 4.309, "median_distance_angstrom": 2.111}}, "N": {"Hf": {"number": 2.231, "median_distance_angstrom": 2.141}, "Si": {"number": 1.221, "median_distance_angstrom": 1.706}}, "O": {"Hf": {"number": 2.078, "median_distance_angstrom": 2.111}, "Si": {"number": 0.738, "median_distance_angstrom": 1.649}}, "Si": {"N": {"number": 1.53, "median_distance_angstrom": 1.706}, "O": {"number": 2.506, "median_distance_angstrom": 1.649}}}, "spectrum": {"note": "Near and below the gap it includes the defect states that so fast a quench leaves.", "photon_energy_ev": [3.2, 3.7, 4.2, 4.7, 5.2, 5.7, 6.2, 6.7, 7.2], "epsilon_2": [0.0, 0.0, 0.033, 0.232, 0.725, 1.536, 2.342, 3.025, 3.785]}, "notes_on_the_results": {"remarks": ["Cell 1 gave no elastic constants. They came out unstable, which this method's noise can cause.", "HSE06's highest filled and lowest empty levels at Γ, which may be a defect's, lie 4.52, 4.05, 3.82, 4.26 eV apart in the cells. It puts the six levels on each side of the gap 0.92 eV further apart, on average, than r²SCAN does.", "Tauc's line is fitted to the cells' mean r²SCAN spectrum of independent electrons, raised by that much, where α is 30,000 to 200,000 cm⁻¹. α first reaches 10,000 cm⁻¹ at 4.40 eV and 100,000 cm⁻¹ at 5.35 eV.", "The cells' own indices are 2.060, 2.061, 2.110, 2.003, and those cells' mean density is 7.164 g/cm³."]}, "run_times": ["melt and quench on the learned potential PET-MAD-S 1.6 (with VASP's single points, to correct its pressure), 6 runs (97 to 105 atoms): 3,167 to 5,282 s each on 4 vCPUs (AMD EPYC, Intel Xeon).", "r²SCAN+rVV10 relaxation in VASP, 6 runs (97 to 105 atoms): 215 to 922 s each on 16 vCPUs (AMD EPYC).", "r²SCAN response to a field in VASP, 4 runs (97 to 105 atoms): 958 to 2,479 s each on 16 vCPUs (AMD EPYC, Intel Xeon).", "r²SCAN+rVV10 force constants in VASP, 4 runs (97 to 105 atoms): 517 to 1,013 s each on 16 vCPUs (AMD EPYC, Intel Xeon).", "r²SCAN+rVV10 elastic constants in VASP, with no result: 1,484 s on 16 vCPUs (AMD EPYC).", "HSE06 levels in VASP, 4 runs (97 to 105 atoms): 152 to 248 s each on 16 vCPUs (AMD EPYC, Intel Xeon).", "r²SCAN optical spectrum in VASP, 4 runs (97 to 105 atoms): 465 to 785 s each on 16 vCPUs (AMD EPYC).", "r²SCAN+rVV10 elastic constants in VASP, 5 runs (97 to 105 atoms): 934 to 1,368 s each on 16 vCPUs (AMD EPYC, Intel Xeon)."]}